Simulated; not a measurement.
{"formula": "Mg2Ga2Sn", "space_group": "P4/mbm", "property": "relaxed structure and formation energy", "method": {"name": "r²SCAN", "program": "dft", "known_error": "On alloys and other crystals with few anions or none in our tests, it missed measured formation enthalpies by 0.05 eV per atom and volumes by 1.5% on average. Its competing phases and elements may have used any of our builds. Put on one zero, their energies agreed within 0.13 meV per atom in nine of ten, but about one magnetic run in fifty ended in another state."}, "notes": ["A learned potential took the relaxation's first steps, and DFT finished it. No distortion of lower symmetry was looked for, except any that an order of spins or orbitals brings, so the crystal may be unstable against one.", "The values with spin–orbit coupling rest on a further run, with no atom moved. All the others leave it out.", "The hull is built from a list of measured and predicted phases of these elements, in the same method. Most of those were relaxed by a learned potential and then loosely by DFT, which in a few left the potential's cell as it was.", "The states at the Fermi level are averaged over about 0.1 eV.", "The formation energy is relative to hcp Mg, α-Ga and grey Sn.", "Our list of phases has no other structure of this formula, so none was compared.", "r²SCAN puts grey tin, the reference for Sn, about 0.1 eV per atom too far below white tin, the metal (against the real difference in Mehl et al., arXiv:2010.07168). So a metal's formation energy can be about 0.1 eV too high for each Sn atom, as our fit to measured intermetallics also finds, with a wide scatter. That changes its energy above the hull only where elemental Sn is a competing phase."], "structure": {"cell": {"a": 7.984, "c": 3.198}, "sites": [["Mg", "4g", 0.181, 0.681, 0], ["Ga", "4h", 0.3835, 0.8835, 0.5], ["Sn", "2b", 0, 0, 0.5]], "relaxed_in": "r²SCAN", "before_relaxation": {"source": "a calculated one from the Alexandria database", "space_group": "P4/mbm", "cell": {"a": 8.144, "c": 3.186}, "sites": [["Mg", "4g", 0.1782, 0.6782, 0], ["Ga", "4h", 0.3808, 0.8808, 0.5], ["Sn", "2b", 0, 0, 0.5]]}}, "values": {"formation_energy_eV_per_atom": -0.055, "energy_above_hull_meV_per_atom": 116, "cohesive_energy_eV_per_atom": 2.53, "band_gap_eV": 0.0, "states_at_fermi_level_per_eV_per_atom": 0.35, "unenhanced_sommerfeld_coefficient_mJ_per_K2_per_mol_of_atoms": 0.82, "density_g_per_cm3": 5.0, "volume_Å3_per_atom": 20.38, "magnetic_order": "none", "formation_energy_with_spin_orbit_eV_per_atom": -0.054, "band_gap_with_spin_orbit_eV": 0.0, "states_at_fermi_level_with_spin_orbit_per_eV_per_atom": 0.35, "dimensions_of_bonding": 3, "is_polar": false, "nearest_neighbours_Å": {"Ga–Ga": 2.63, "Mg–Ga": 2.79, "Sn–Sn": 3.2}, "neighbours": {"Mg": "6 Ga (2 at 2.79 and 4 at 2.91 Å), 2 Mg at 3.20 Å and 4 Sn at 3.34 Å", "Ga": "3 Ga (1 at 2.63 and 2 at 3.20 Å), 6 Mg (2 at 2.79 and 4 at 2.91 Å) and 2 Sn at 3.20 Å", "Sn": "2 Sn at 3.20 Å, 4 Ga at 3.20 Å and 8 Mg at 3.34 Å"}, "lowest_mixture_of_other_formulas": [{"formula": "Mg2Ga5", "space_group": "I4/mmm", "share_of_atoms": 0.56, "formation_energy_eV_per_atom": -0.137, "structure_is_from": "the Materials Project"}, {"formula": "Mg2Sn", "space_group": "Fm-3m", "share_of_atoms": 0.36, "formation_energy_eV_per_atom": -0.26, "structure_is_from": "the Materials Project"}, {"formula": "Sn", "share_of_atoms": 0.08}], "energy_above_that_mixture_meV_per_atom": 116}, "notes_on_the_results": {"notes": ["No moments survive from a start with parallel spins."]}, "run_times": {"relaxation_and_ground_state": ["The learned potential PET-MAD, first guess at the structure, which DFT may not use (10 atoms): 16 s on 4 vCPUs (AMD EPYC).", "r²SCAN single point, 3 runs (10 atoms): from 9 s (192 k-points, light settings) to 13 s (192 k-points, spin-polarised, light settings) on 4 vCPUs (AMD EPYC), summing to 34 s.", "r²SCAN relaxation, 2 runs (10 atoms): 10 s (192 k-points, 8 steps) and 11 s (396 k-points, 4 steps) on 16 vCPUs (AMD EPYC).", "r²SCAN single point with band energies (10 atoms, 216 k-points, bands at 138 k-points): 10 s on 16 vCPUs (AMD EPYC).", "r²SCAN single point with density of states (10 atoms, 108 k-points, 864-point k-mesh for the density of states): 18 s on 4 vCPUs (AMD EPYC).", "r²SCAN+SOC single point with density of states (10 atoms, 108 k-points, 864-point k-mesh for the density of states): 16 s on 16 vCPUs (AMD EPYC).", "Together these used 17 vCPU-minutes."]}}